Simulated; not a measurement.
{"formula": "C15H20BrNO3", "space_group": "P2_1", "property": "Bader charges", "method": {"name": "r²SCAN+rVV10, with Bader's analysis of the density", "program": "our DFT code", "known_error": "In our tests on over 100 crystals, our DFT code's and VASP's mean charges of an element differed by 0.01 e in the median, and by about 0.3 e at most, in perchlorates, where our DFT code's match a calculation with all the electrons."}, "notes": ["Sites are numbered by element in the order of the structure's list, and are given only where an element's atoms differ by 0.05 e or more.", "A Bader charge is not an oxidation state: in a salt it's usually smaller, and in an alloy it also counts how the atoms share the space.", "Our own script averages the atoms' charges, and gives any maximum of the density on a bond between two like atoms of a non-metal or metalloid to those atoms.", "The remaining notes are on the crystal's structure and ground state.", "In a crystal of molecules, the gap in r²SCAN+rVV10 was typically 35 to 45% narrower than by G₀W₀ in our tests."], "values": {"mean_charges_e": {"C": 0.27, "H": 0.04, "O": -1.16, "N": -1.26, "Br": -0.08}, "charges_of_unlike_sites_e": {"C1": 0.01, "C2": 1.04, "C3": 0.0, "C4": 0.01, "C5": -0.13, "C6": -0.02, "C7": 0.01, "C8": -0.05, "C9": 0.51, "C10": -0.02, "C11": 0.48, "C12": 0.36, "C13": -0.02, "C14": 1.51, "C15": 0.31, "H1": 0.03, "H2": 0.1, "H3": 0.02, "H4": 0.0, "H5": 0.07, "H6": 0.08, "H7": 0.04, "H8": 0.01, "H9": 0.03, "H10": 0.01, "H11": 0.02, "H12": 0.02, "H13": 0.06, "H14": 0.11, "H15": 0.02, "H16": 0.06, "H17": 0.03, "H18": 0.03, "H19": 0.06, "H20": 0.04, "O1": -1.11, "O2": -1.15, "O3": -1.23}, "mean_basin_volumes_Å3": {"C": 8.8, "H": 6.5, "O": 16.0, "N": 11.2, "Br": 37.2}}, "structure": {"cell": {"a": 8.252, "b": 10.349, "c": 8.891, "beta": 107.94}, "sites": [["C", "2a", 0.0041, -0.0004, 0.2474], ["C", "2a", 0.0539, 0.4373, 0.9143], ["C", "2a", 0.0474, 0.5879, 0.3491], ["C", "2a", 0.0578, 0.8708, 0.6355], ["C", "2a", 0.0856, 1, 0.6778], ["C", "2a", 0.1082, 0.3299, 0.4378], ["C", "2a", 0.1947, 0.0256, 0.3006], ["C", "2a", 0.2121, 0.5462, 0.4269], ["C", "2a", 0.2219, 0.8572, 0.1088], ["C", "2a", 0.2432, 0.4173, 0.473], ["C", "2a", 0.298, 0.3545, 0.1016], ["C", "2a", 0.2931, 0.9059, 0.2797], ["C", "2a", 0.3124, 0.7392, 0.0754], ["C", "2a", 0.4212, 0.3681, 0.5444], ["C", "2a", 0.4654, 0.5355, 0.7535], ["H", "2a", 0.0297, 0.4335, 0.6712], ["H", "2a", 0.0228, 0.6866, 0.3078], ["H", "2a", 0.0419, 0.5042, 1.0076], ["H", "2a", 0.0665, 0.5895, 0.7555], ["H", "2a", 0.1638, 0.8041, 0.6566], ["H", "2a", 0.1334, 0.2296, 0.4716], ["H", "2a", 0.2238, 0.277, 0.1316], ["H", "2a", 0.2229, 0.105, 0.2314], ["H", "2a", 0.24, 0.056, 0.424], ["H", "2a", 0.2282, 0.9352, 0.0267], ["H", "2a", 0.254, 0.7063, 0.9541], ["H", "2a", 0.3096, 0.434, 0.1854], ["H", "2a", 0.2752, 0.8285, 0.3566], ["H", "2a", 0.3169, 0.6145, 0.4495], ["H", "2a", 0.3065, 0.6605, 0.1556], ["H", "2a", 0.3321, 0.5207, 0.7424], ["H", "2a", 0.4246, 0.3195, 0.1094], ["H", "2a", 0.446, 0.7621, 0.092], ["H", "2a", 0.4845, 0.6309, 0.7091], ["H", "2a", 0.4641, 0.0301, 0.1209], ["O", "2a", 0.0468, 0.8253, 0.0822], ["O", "2a", 0.2212, 0.3976, 0.9437], ["O", "2a", 0.4685, 0.2738, 0.4836], ["N", "2a", 0.4757, 0.9326, 0.3294], ["Br", "2a", 0.3119, 0.0608, 0.7702]], "relaxed_in": "r²SCAN+rVV10", "starting_structure": "a measured one from the Crystallography Open Database"}, "ground_state": {"method": "r²SCAN+rVV10", "program": "our DFT code", "energy_above_hull_meV_per_atom": 202, "magnetic_order": "none"}, "notes_on_the_results": {"notes": ["The remaining notes are on the crystal's structure and ground state.", "Its volume ends 8% smaller than in the measured structure from which it began. The calculation leaves out thermal and zero-point expansion."]}, "run_times": {"this_property": ["Our DFT code, r²SCAN+rVV10 single point with Bader charges (80 atoms, 60 k-points): 90 s on 16 vCPUs (Intel Xeon)."]}}